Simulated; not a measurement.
{"formula": "(H3O)LiSO4", "space_group": "Pna2_1", "property": "band gap", "method": {"name": "HSE06, without phonons or spin–orbit coupling, but for the values that name the coupling", "program": "dft"}, "values": {"band_gap_eV": 7.69, "gap_type": "direct", "valence_top_at": "Γ", "conduction_bottom_at": "Γ", "least_direct_gap_eV": 7.69, "band_gap_with_spin_orbit_eV": 7.69}, "structure": {"cell": {"a": 8.425, "b": 8.345, "c": 5.622}, "sites": [["Li", "4a", 0.1989, 0.0825, 0], ["H", "4a", 0.01, 0.1793, 0.4846], ["H", "4a", 0.0926, 0.6471, 0.923], ["H", "4a", 0.1003, 0.3388, 0.3594], ["S", "4a", 0.1891, 0.9361, 0.5024], ["O", "4a", 0.0133, 0.2995, 0.4678], ["O", "4a", 0.0221, 0.9887, 0.5301], ["O", "4a", 0.1984, 0.7753, 0.4032], ["O", "4a", 0.2319, 0.554, 0.8396], ["O", "4a", 0.2322, 0.4427, 0.2392]], "relaxed_in": "r²SCAN", "starting_structure": "a calculated one from the Materials Cloud three-dimensional crystals database, as copied in the data set Massive Atomic Diversity"}, "ground_state": {"method": "r²SCAN", "program": "dft", "energy_above_hull_meV_per_atom": 10, "band_gap_eV": 6.46, "magnetic_order": "none"}, "notes_on_the_results": {"notes": ["Spin–orbit coupling doesn't change the gap in r²SCAN on this structure, and so is taken not to change HSE06's."], "on_the_method": {"known_error": "In our tests on 19 crystals other than halides to which it gave over 6 eV, HSE06 missed the measured gap, mostly an edge of absorption, by 0.65 eV on average, and was usually too narrow."}}, "run_times": {"this_property": ["HSE06 single point (40 atoms, 16 k-points): 19 s on 16 vCPUs (AMD EPYC).", "r²SCAN+SOC single point with band energies (40 atoms, 24 k-points, with a search for the band edges over many further k-points): 1.7 min on 16 vCPUs (AMD EPYC).", "Together these used 32 vCPU-minutes.", "Of these, the runs added for a study of the band edges with spin–orbit coupling (methods run: r²SCAN+SOC) used 27 vCPU-minutes.", "A calculation may also rest on runs that weren't added for it."]}}